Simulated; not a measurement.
{"property": "formation energy and charge levels of a defect in a 2D semiconductor or insulator", "host": "monolayer MoS₂ (2H) under 4% biaxial tension", "formula": "MoS2", "defect": "Ru on a site of Mo", "symbol": "Ru_Mo", "series": ["Atoms on a site of Mo, in monolayer MoS₂ under 4% biaxial tension, with what is put in changing", "Ru_Mo in monolayer MoS₂, with the biaxial strain changing"], "method": "Plane-wave PAW DFT in our DFT code, on a free-standing monolayer that repeats only in its plane, with no symmetry and no vibrations. r²SCAN+rVV10 made 71 rough relaxations in a cell of 48 sites at one k-point, from different sites, remade bonds, random moves and net spins, and from the lowest neutral shapes among 120 relaxations in a learned potential. The search had no starts from the learned potential PET-MAD. In 3,051 other cases its starts gave a neutral form over 0.1 eV (4% of a typical gap) below the other first starts' in 1.0%, and such a form of another defect in 2.4%. That test covered only neutral states. r²SCAN+rVV10 relaxed the lowest few at each charge in the main cell of 108 sites at Γ, and HSE06, which has no dispersion here, relaxed the lowest few of those, and each charge's shape at the next. r²SCAN+rVV10 also tried HSE06's lowest. rev-vdW-DF2 relaxed only r²SCAN+rVV10's lowest, or failing that HSE06's. Each of these three functionals has its own lattice, which is strained and held. Forces were brought under 0.025 eV/Å. The charges from −2 to +2 were tried. The screened hybrid is a single point on HSE06's structure. It is r²SCAN with a share of exact exchange that follows the sheet's calculated screening, from 5% at short range to 100% at long range. Spin–orbit coupling is only in the values that name it, which are single points with any moment along the normal. Each listed charge's lowest state in the main cell was tested by our DFT code's search for lower electronic states. A charged cell is corrected to a lone defect by our own form of the dielectric-slab correction (after Komsa and others, Phys. Rev. X 4, 031044), with r²SCAN+rVV10's static polarisabilities and the far atoms' potentials.", "lab_check_and_known_error": "This kind missed its lab check for levels, sites and ionisation energies, and passed it for the type of doping. The levels were measured by tunnelling in Mo and W dichalcogenides on substrates, while these sheets are free, and are themselves uncertain by 0.1 to 0.35 eV. With spin–orbit shifts added, HSE06's one-electron levels missed 21 measured depths by 0.30 eV on average (14% of the gap, against a mark of 10%), mostly by being shallower, and ordered 87% of clearly different pairs rightly. Its charge transition levels missed 12 by 0.29 eV (15%), the screened hybrid's by 0.27 (14%), and both ordered only 55% rightly. HSE06 had the measured type of doping in 24 of 26 cases, and the site, shape or spin in 10 of 14, some of them measured on thicker crystals, and two hosts' ionisation energies missed by 3% on average. Before doubtful measurements were set aside those were 25 of 29, 10 of 15 and, for three hosts, 6%. No formation energy was checked against a measurement. In r²SCAN+rVV10, and mostly in Mo and W dichalcogenides, a cell about twice as large moved formation energies and levels by 0.02 eV on average (under 1% of the mean energy or gap), though a shallow carrier's can move by 0.2. In that functional VASP repeated 49 formation energies to 0.02 eV on average (0.7% of their mean size), and 99 levels to under 0.01 eV (0.3% of the gap). In 59 cases from across this kind, a search with three times the starts found an HSE06 state that was over 0.1 eV lower (4% of a typical gap) at 10 of 195 charges, by up to 0.85 eV, though at none in a Mo or W dichalcogenide.", "definitions": "A defect counts as named while its guests stay near their sites and no other atom leaves its own by most of a bond. Other defects of the same atoms, such as swaps, weren't searched in full. Charge transition levels are thermodynamic, between the lowest shapes and spins found at each charge, and include the weakly screened energy of charging a sheet in vacuum. Of the band gaps, only the screened hybrid's and G₀W₀'s have that energy too, so a level just beyond another method's edge (a negative depth) can be inside a free sheet's gap. The screened hybrid's depths can be a few tenths of an eV too large, as its gap is mostly wider than G₀W₀'s and lacks spin–orbit coupling. A substrate or a dielectric would narrow the gap, and make donors and acceptors shallower. A carrier spreads over the cell if its mean weight on the outer half of the atoms is over 60% of that on all. A charge that is only such a carrier isn't counted, and a method that doesn't hold a charge has no value for its levels. A defect that is positive at mid-gap acts as a donor, and one that is negative as an acceptor, while a neutral one may still be a deep trap. There two charges are given where a level lies within 0.1 eV, and a neutral defect's spread carrier counts as given up. The screening length is 2π times the in-plane polarisability. One-electron levels are Kohn–Sham eigenvalues above that method's valence band, aligned by the far atoms with no charge correction. They're among the ten bands on either side of the last filled one, less those that spread over the cell. Without spin or spin–orbit coupling each holds two electrons. HSE06's solid reservoirs have r²SCAN+rVV10's cells, which are scaled to its own minimum unless they hold layers, chains or molecules. In a limit that is rich in one of the host's elements, the monolayer sets the other's, and no further compound is considered. A method in which the monolayer is unstable against its elements has no such limits. Heights count from the bent sheet, and nearest atoms are in Å from the defect's middle, with z along the normal. Moments are Hirshfeld's. A small v is a vacancy.", "notes": ["HSE06 suits metals poorly, so its formation energies that rest on metallic Ru are less sure, though the levels don't rest on that. In HSE06, r²SCAN+rVV10 and rev-vdW-DF2 that metal has a cohesion of about 5.3, 6.7 and 7.2 eV an atom.", "Ru_Mo(-1) has opposed moments in HSE06, which favours them, so it may be a broken-symmetry stand-in for the true spin state. Its largest moment is 0.6 μB there, and 0.4 in r²SCAN+rVV10.", "In HSE06 the level to the charge +2 lies well inside the valence band, and isn't listed.", "At the charge -2, HSE06 didn't hold a further electron at the defect."], "host_values": {"lattice_constants_Å": {"HSE06": [3.276], "r²SCAN+rVV10": [3.299], "rev-vdW-DF2": [3.297]}, "bonds_in_HSE06_Å": {"Mo–S": [2.42]}, "band_gap_eV": {"HSE06": 1.29, "screened hybrid": 1.76, "r²SCAN+rVV10": 0.88, "rev-vdW-DF2": 0.9, "r²SCAN+rVV10 with spin–orbit coupling": 0.88}, "valence_band_from_the_vacuum_eV": {"HSE06": -6.16, "screened hybrid": -6.36, "r²SCAN+rVV10": -5.9, "rev-vdW-DF2": -5.94, "r²SCAN+rVV10 with spin–orbit coupling": -5.9}, "static_screening_length_in_r²SCAN+rVV10_Å": 46.4, "formation_energy_eV_per_formula_unit": {"HSE06": -2.77, "r²SCAN+rVV10": -2.63, "rev-vdW-DF2": -2.54}}, "formation_energy_when_neutral_eV": {"from hcp Ru and bcc Mo": {"HSE06": 2.56, "r²SCAN+rVV10": 2.76, "rev-vdW-DF2": 2.7}, "on the two limits": "They are lower bounds, since a guest's own compounds with the host's elements may form first, which can raise them by several eV.", "Mo-rich, with Ru from hcp Ru": {"HSE06": 2.56, "r²SCAN+rVV10": 2.76, "rev-vdW-DF2": 2.7}, "S-rich, with Ru from hcp Ru": {"HSE06": -0.21, "r²SCAN+rVV10": 0.13, "rev-vdW-DF2": 0.16}}, "charge_with_the_Fermi_level_at_mid_gap": {"HSE06": "0", "screened hybrid": "0", "r²SCAN+rVV10": "0", "rev-vdW-DF2": "0"}, "charges_stable_within_the_gap": {"HSE06": [1, 0], "screened hybrid": [1, 0, -1]}, "charge_transition_levels": [{"transition": "(+1/0)", "from_the_vacuum_eV": {"HSE06": -5.76, "screened hybrid": -5.69, "r²SCAN+rVV10": -5.71, "rev-vdW-DF2": -5.77, "r²SCAN+rVV10 with spin–orbit coupling": -5.71}, "above_the_valence_band_eV": {"HSE06": 0.39, "screened hybrid": 0.68, "r²SCAN+rVV10": 0.2, "rev-vdW-DF2": 0.17, "r²SCAN+rVV10 with spin–orbit coupling": 0.19}, "below_the_conduction_band_eV": {"HSE06": 0.89, "screened hybrid": 1.08, "r²SCAN+rVV10": 0.68, "rev-vdW-DF2": 0.74, "r²SCAN+rVV10 with spin–orbit coupling": 0.68}}, {"transition": "(0/-1)", "from_the_vacuum_eV": {"HSE06": -4.84, "screened hybrid": -4.77, "r²SCAN+rVV10": -4.85, "rev-vdW-DF2": -4.81, "r²SCAN+rVV10 with spin–orbit coupling": -4.85}, "above_the_valence_band_eV": {"HSE06": 1.31, "screened hybrid": 1.59, "r²SCAN+rVV10": 1.05, "rev-vdW-DF2": 1.13, "r²SCAN+rVV10 with spin–orbit coupling": 1.05}, "below_the_conduction_band_eV": {"HSE06": -0.03, "screened hybrid": 0.17, "r²SCAN+rVV10": -0.17, "rev-vdW-DF2": -0.23, "r²SCAN+rVV10 with spin–orbit coupling": -0.17}}], "agreement_of_the_methods": "HSE06, r²SCAN+rVV10 and rev-vdW-DF2 agree on the sign of the formation energy from the elements, and span 0.20 eV, or 7% of the largest. HSE06, screened hybrid, r²SCAN+rVV10 and rev-vdW-DF2 agree on its charge at mid-gap. From the vacuum, the 4 functionals' (+1/0) levels span 0.08 eV, or 6% of HSE06's gap. From the vacuum, the 4 functionals' (0/-1) levels span 0.08 eV, or 6% of HSE06's gap.", "states": [{"charge": 1, "method": "HSE06", "net_spin_μB": 1, "structure": "One Ru lies 0.17 Å sideways from a site of Mo, with 6 S at 2.36 (×2) and 2.41 (×4) Å and 6 Mo at 3.16 (×2), 3.26 (×2) and 3.48 (×2) Å.", "largest_moments_μB": ["Mo 0.40", "Mo 0.40", "Ru 0.22", "Mo -0.06", "Mo -0.06"], "Bader_charges_e": ["Ru +0.61"], "one_electron_levels_in_the_gap_eV": {"HSE06": ["1.11: up, empty, 63% on Mo, 24% on S, 13% on Ru", "1.04: down, empty, 72% on Mo, 21% on S, 8% on Ru", "1.27: down, empty, 48% on Mo, 29% on S, 23% on Ru"], "r²SCAN+rVV10 with spin–orbit coupling": ["0.09: filled", "0.59: empty", "0.63: empty", "0.74 (×2): empty", "0.87: empty"]}, "charge_correction_eV": 0.7, "nearest_atoms": ["Ru 0.00 0.00 0.00", "S 0.18 1.91 1.46", "S 0.18 1.91 -1.45", "S 1.74 -0.80 1.46", "S 1.74 -0.80 -1.46", "S -1.57 -0.90 1.51", "S -1.57 -0.90 -1.51", "Mo -3.16 0.05 0.00", "Mo -1.54 -2.76 0.00", "Mo -1.48 2.90 0.00", "Mo 1.77 -2.73 0.00", "Mo 3.48 0.12 0.00", "Mo 1.84 2.96 0.00"]}, {"charge": 0, "method": "HSE06", "net_spin_μB": 0, "structure": "One Ru lies 0.29 Å sideways from a site of Mo, with 6 S at 2.33 (×2) and 2.41 (×4) Å and 4 Mo at 3.09 (×2) and 3.24 (×2) Å.", "Bader_charges_e": ["Ru +0.60"], "one_electron_levels_in_the_gap_eV": {"HSE06": ["0.27: filled, 61% on Mo, 28% on S, 11% on Ru", "1.23: empty, 68% on Mo, 22% on S, 11% on Ru"], "r²SCAN+rVV10 with spin–orbit coupling": ["0.36 (×2): filled", "0.78 (×2): empty"]}, "nearest_atoms": ["Ru 0.00 0.00 0.00", "S -1.50 -1.23 1.42", "S -1.50 -1.23 -1.42", "S 1.50 -1.23 1.42", "S 1.50 -1.23 -1.42", "S 0.00 1.76 1.53", "S 0.00 1.76 -1.53", "Mo 1.62 2.63 0.00", "Mo -1.62 2.63 0.00", "Mo 3.23 -0.29 0.00", "Mo -3.23 -0.29 0.00", "Mo 1.60 -3.25 0.00", "Mo -1.60 -3.25 0.00"], "next_states_found": [{"higher_by_eV": {"HSE06": 0.09}, "net_spin_μB": 2, "structure": "One Ru lies 0.17 Å sideways from a site of Mo, with 6 S at 2.38 (×4) and 2.41 (×2) Å and 6 Mo at 3.16 (×2), 3.35 (×2) and 3.46 (×2) Å."}, {"higher_by_eV": {"HSE06": 0.12}, "net_spin_μB": 0, "structure": "One Ru lies 0.17 Å sideways from a site of Mo, with 6 S at 2.38 (×4) and 2.41 (×2) Å and 6 Mo at 3.16 (×2), 3.34 (×2) and 3.46 (×2) Å. Its moments are opposed (a broken-symmetry state), so this isn't a true gap between multiplets."}]}, {"charge": -1, "method": "HSE06", "net_spin_μB": 1, "structure": "One Ru lies 0.27 Å sideways from a site of Mo, with 6 S at 2.34 (×2), 2.39 (×2) and 2.42 (×2) Å and 5 Mo at 3.07, 3.17, 3.20, 3.43 and 3.57 Å.", "largest_moments_μB": ["Mo 0.60", "Mo -0.58", "Mo 0.56", "Ru 0.30", "Mo -0.12", "Mo 0.08", "Mo -0.08"], "Bader_charges_e": ["Ru +0.64"], "one_electron_levels_in_the_gap_eV": {"HSE06": ["0.32: up, filled, 59% on Mo, 29% on S, 13% on Ru", "0.62: up, filled, 57% on Mo, 28% on S, 16% on Ru", "0.37: down, filled, 58% on Mo, 27% on S, 14% on Ru"], "r²SCAN+rVV10 with spin–orbit coupling": ["0.46: filled", "0.52: filled", "0.62: filled"]}, "charge_correction_eV": 0.67, "nearest_atoms": ["Ru 0.00 0.00 0.00", "S -1.61 -1.15 1.40", "S -1.61 -1.15 -1.40", "S 1.48 -1.21 1.44", "S 1.48 -1.21 -1.44", "S -0.09 1.78 1.53", "S -0.09 1.78 -1.53", "Mo 1.55 2.65 0.00", "Mo -1.72 2.66 0.00", "Mo 3.18 -0.26 0.00", "Mo -3.41 -0.27 0.00", "Mo -1.76 -3.18 0.00", "Mo 1.59 -3.20 0.00"], "next_states_found": [{"higher_by_eV": {"HSE06": 0.14}, "net_spin_μB": 3, "structure": "One Ru lies 0.20 Å sideways from a site of Mo, with 6 S at 2.35 (×2) and 2.41 (×4) Å and 6 Mo at 3.15 (×2), 3.33 (×2) and 3.55 (×2) Å."}]}], "lowest_neutral_shapes_of_the_search": [{"method": "r²SCAN+rVV10, roughly, in the small cell", "above_the_lowest_eV": 0.0, "net_spin_μB": 2, "structure": "One Ru lies 0.16 Å sideways from a site of Mo, with 6 S at 2.39 (×4) and 2.43 (×2) Å and 6 Mo at 3.18, 3.20, 3.32, 3.39, 3.45 and 3.49 Å."}, {"method": "r²SCAN+rVV10, roughly, in the small cell", "above_the_lowest_eV": 2.18, "net_spin_μB": 0, "structure": "One S lies 1.29 Å sideways from a site of S, with 1 S at 2.15 Å, 1 Ru at 2.34 Å and 1 Mo at 2.63 Å. From it, that site's other neighbours are 1 Mo at 3.52 Å. One Ru lies 0.22 Å along the normal and 0.51 Å sideways from a site of Mo, with 5 S at 2.28, 2.30, 2.34 (×2) and 2.43 Å and 4 Mo at 2.90, 3.05, 3.15 and 3.43 Å. From it, that site's other neighbours are 1 S at 3.31 Å. Those two sites are 2.44 Å apart."}], "run_times": ["r²SCAN+rVV10 single point in our DFT code (48 atoms): 20 s on 4 vCPUs (AMD EPYC).", "r²SCAN+rVV10 rough relaxations of the search, up to eight in turn, in our DFT code, 18 runs (48 atoms): 60 to 1,640 s each on 4 vCPUs (AMD EPYC 9755).", "relaxations with a learned potential, and not DFT (48 atoms): 9 s on one shared H100.", "r²SCAN+rVV10 single point in our DFT code, 6 runs (108 atoms): 23 to 444 s each on 16 vCPUs (AMD EPYC, AMD EPYC 9755).", "r²SCAN+rVV10 relaxation in our DFT code, 12 runs (108 atoms): 72 to 442 s each on 16 vCPUs (AMD EPYC 9755).", "HSE06 single point in our DFT code (108 atoms): 11 s on one H200.", "HSE06 relaxation in our DFT code, 18 runs (108 atoms): 12 to 36 s each on one H100.", "HSE06 search for a lower electronic state in our DFT code, 5 runs (108 atoms): 34 to 92 s each on one H100.", "r²SCAN+rVV10 search for a lower electronic state in our DFT code, 4 runs (108 atoms): 478 to 1,207 s each on 16 vCPUs (AMD EPYC 9755).", "screened hybrid single point in our DFT code (108 atoms): 22 s on one H200.", "screened hybrid single point with a search for a lower electronic state in our DFT code, 4 runs (108 atoms): 32 to 105 s each on one H100.", "rev-vdW-DF2 single point in our DFT code (108 atoms): 31 s on 16 vCPUs (AMD EPYC).", "rev-vdW-DF2 relaxation with a search for a lower electronic state in our DFT code, 4 runs (108 atoms): 97 to 342 s each on 16 vCPUs (AMD EPYC 9755).", "r²SCAN+rVV10 spin–orbit single point in our DFT code (108 atoms): 16 s on one H200.", "r²SCAN+rVV10 spin–orbit single point with a search for a lower electronic state in our DFT code, 4 runs (108 atoms): 16 to 51 s each on one H100."]}